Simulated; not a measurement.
{"formula": "NbPt5Al", "space_group": "P4/mmm", "property": "relaxed structure and formation energy", "method": {"name": "r²SCAN", "program": "our DFT code", "known_error": "On alloys and other crystals with few anions or none in our tests, it missed measured formation enthalpies by 0.05 eV per atom and volumes by 1.5% on average. Its competing phases and elements may have used any of our builds. Put on one zero, their energies agreed within 0.13 meV per atom in nine of ten, but about one magnetic run in fifty ended in another state."}, "notes": ["A learned potential took the relaxation's first steps, and DFT finished it. No distortion of lower symmetry was looked for, except any that an order of spins or orbitals brings, so the crystal may be unstable against one.", "The values with spin–orbit coupling rest on a further run, with no atom moved. All the others leave it out. In our tests on six compounds, our DFT code and VASP differed by 0.01 eV per atom on average in the coupling's effect on the formation energy.", "The hull is built from a list of measured and predicted phases of these elements, in the same method. Most of those were relaxed by a learned potential and then loosely by DFT, which in a few left the potential's cell as it was.", "In our tests the cohesive energies of 22 transition metals missed by 0.4 eV per atom on average, and a compound carries its elements' errors in proportion.", "The states at the Fermi level are averaged over about 0.1 eV.", "A label such as Pt1 counts that element's sites, in the structure's order.", "The formation energy is relative to bcc Nb, fcc Pt and fcc Al.", "Our list of phases has no other structure of this formula, so none was compared."], "structure": {"cell": {"a": 3.999, "c": 6.935}, "sites": [["Nb", "1a", 0, 0, 0], ["Pt", "1c", 0.5, 0.5, 0], ["Pt", "4i", 0, 0.5, 0.2792], ["Al", "1d", 0.5, 0.5, 0.5]], "relaxed_in": "r²SCAN", "before_relaxation": {"source": "a calculated one from the Alexandria database", "space_group": "P4/mmm", "cell": {"a": 4.034, "c": 6.979}, "sites": [["Nb", "1a", 0, 0, 0], ["Pt", "1c", 0.5, 0.5, 0], ["Pt", "4i", 0, 0.5, 0.2792], ["Al", "1d", 0.5, 0.5, 0.5]]}}, "values": {"formation_energy_eV_per_atom": -0.79, "energy_above_hull_meV_per_atom": 12, "cohesive_energy_eV_per_atom": 6.28, "band_gap_eV": 0.0, "states_at_fermi_level_per_eV_per_atom": 0.22, "unenhanced_sommerfeld_coefficient_mJ_per_K2_per_mol_of_atoms": 0.52, "density_g_per_cm3": 16.4, "volume_Å3_per_atom": 15.85, "magnetic_order": "none", "formation_energy_with_spin_orbit_eV_per_atom": -0.756, "band_gap_with_spin_orbit_eV": 0.0, "states_at_fermi_level_with_spin_orbit_per_eV_per_atom": 0.22, "dimensions_of_bonding": 3, "is_polar": false, "nearest_neighbours_Å": {"Pt–Al": 2.52, "Nb–Pt": 2.78, "Pt–Pt": 2.78}, "neighbours": {"Nb": "12 Pt (8 at 2.78 and 4 at 2.83 Å) [cuboctahedron]", "Pt1": "8 Pt at 2.78 Å and 4 Nb at 2.83 Å [cuboctahedron]", "Pt2": "2 Al at 2.52 Å (105° apart), 2 Nb at 2.78 Å and 7 Pt (2 at 2.78, 4 at 2.83 and 1 at 3.06 Å)", "Al": "8 Pt at 2.52 Å [cube]"}, "shortest_distances_of_other_pairs_Å": {"Nb–Nb": 4.0, "Al–Al": 4.0}, "lowest_mixture_of_other_formulas": [{"formula": "NbPt3", "space_group": "Pmmn", "share_of_atoms": 0.571, "formation_energy_eV_per_atom": -0.724, "structure_is_from": "the Materials Project"}, {"formula": "Pt2Al", "space_group": "Pmma", "share_of_atoms": 0.429, "formation_energy_eV_per_atom": -0.906, "structure_is_from": "the Materials Project"}], "energy_above_that_mixture_meV_per_atom": 12}, "notes_on_the_results": {"notes": ["No lower state came from starting with parallel or opposed spins. The first, coarse run had moments, which died in the relaxation.", "Its electrons could fill whole bands, but these overlap the next by at least 1.26 eV."]}, "run_times": {"relaxation_and_ground_state": ["The learned potential PET-MAD, first guess at the structure, which DFT may not use (7 atoms): 9 s on 4 vCPUs (Intel Xeon).", "Our DFT code, r²SCAN single point, 12 runs: from 5 s (7 atoms, 96 k-points, spin-polarised) to 23 s (14 atoms, 196 k-points, spin-polarised, light settings) on 4 vCPUs (AMD EPYC), summing to 2.2 min.", "Our DFT code, r²SCAN single point (14 atoms, 192 k-points, spin-polarised, light settings): 12 s on 16 vCPUs (AMD EPYC).", "Our DFT code, r²SCAN relaxation, 2 runs (7 atoms, 384 k-points, spin-polarised, 5 steps): 10 to 13 s each on 16 vCPUs (AMD EPYC).", "Our DFT code, r²SCAN single point with band energies (7 atoms, 384 k-points, bands at 205 k-points): 14 s on 4 vCPUs (AMD EPYC).", "Our DFT code, r²SCAN single point with density of states (7 atoms, 216 k-points, 1,728-point k-mesh for the density of states): 18 s on 4 vCPUs (AMD EPYC).", "Our DFT code, r²SCAN+SOC single point with density of states (7 atoms, 216 k-points, 1,728-point k-mesh for the density of states): 18 s on 16 vCPUs (AMD EPYC).", "Together these used 26 vCPU-minutes."]}}